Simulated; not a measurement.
{"formula": "Na2Ni3(PO4)2(OH)2", "space_group": "C2/m", "property": "refractive index and optical absorption", "method": {"name": "r²SCAN+U by independent particles, moved to HSE06's gap, without excitons, local fields, phonons or spin–orbit coupling", "program": "dft", "known_error": "We have no test on magnets, and in our tests on 54 other crystals with direct gaps over 1.2 eV, it missed the refractive index measured below the gap by 3% on average."}, "notes": ["In a magnet one shift for all transitions is crude, and those within an ion's own shell, which colour many such crystals, are missing.", "The onsets share the error of HSE06's gap. In our tests on 44 magnetic insulators of 3d metals, HSE06 missed the measured gap, mostly an edge of absorption, by 0.7 eV on average, and was usually too wide.", "The remaining notes are on the crystal's structure and ground state.", "In our tests on oxides of divalent Mn or Ni, the gap in r²SCAN with a U was mostly too narrow, by up to 1.8 eV.", "r²SCAN+U can choose the wrong magnetic order, or give one to a crystal that really has none."], "values": {"refractive_index_at_long_wavelengths": 1.68, "electronic_permittivity": 2.83, "refractive_index_at_589_nm": 1.7, "birefringence_at_long_wavelengths": 0.006, "birefringence_at_589_nm": 0.007, "abbe_number": 57, "onset_of_direct_absorption_at_1_per_μm_eV": 5.48, "onset_above_band_gap_eV": 0.15, "onset_of_direct_absorption_at_10_per_μm_eV": 5.94, "direct_absorption_at_589_nm_per_μm": 0, "efficiency_of_an_ideal_solar_cell_0.5_μm_thick_by_direct_absorption_percent": 0.0}, "structure": {"cell": {"a": 14.238, "b": 5.679, "c": 4.941, "beta": 104.07}, "sites": [["Na", "4i", 0.2325, 0, 0.2863], ["Ni", "2a", 0, 0, 0], ["Ni", "4h", 0, 0.2677, 0.5], ["H", "4i", 0.1426, 0, 0.7534], ["P", "4i", 0.3742, 0, 0.9032], ["O", "4i", 0.0722, 0, 0.7113], ["O", "4i", 0.2639, 0, 0.8059], ["O", "4i", 0.4046, 0, 0.2277], ["O", "8j", 0.0881, 0.2749, 0.2173]], "relaxed_in": "r²SCAN+U (U = 2.4 eV on Ni)", "starting_structure": "a calculated one from the Materials Project"}, "ground_state": {"method": "r²SCAN+U", "program": "dft", "energy_above_hull_meV_per_atom": 0, "magnetic_order": "antiferromagnetic"}, "notes_on_the_results": {"notes": ["Every transition is moved up by 1.32 eV, which makes the least direct gap 5.36 eV, as in HSE06. The band gap in HSE06 is 5.33 eV, and without phonons nothing is absorbed between the two.", "The transition across r²SCAN+U's least direct gap is forbidden or nearly so: its Kane energy 2|p|²/m is under 0.01 eV. The first transition at that point whose mean Kane energy is 1 eV or more lies 2.51 eV higher.", "Some polarisation reaches 1 per μm at 5.47 eV, and at 5.90 eV all of them do, a spread of 0.44 eV. The first polarisation lies at 3° from b and the last nearly perpendicular to the bc plane, 89° apart.", "Up to 12 eV, the mean ε₂, smoothed, has peaks of 1.0 at 6.6 eV and 2.8 at 11.6 eV."]}, "run_times": {"this_property": ["HSE06 single point with band energies (38 atoms, 18 k-points, bands at 7 k-points, spin-polarised): 2.2 min on 16 vCPUs (AMD EPYC).", "r²SCAN+U single point with independent-particle optics, 2 runs (38 atoms, 128 k-points, spin-polarised): 2.7 min (1 k-point for the optics, 89 empty bands) and 53 min (124 empty bands) on 16 vCPUs (AMD EPYC).", "Together these used 15 vCPU-hours."]}}